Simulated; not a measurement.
{"material": "amorphous SiO₂/largely crystalline HfO₂ with an oxide layer of 50% In and 50% Sr", "family": "dipole layers between amorphous silica and largely crystalline hafnia", "design": {"dopant": "Sr", "codopant": "In", "share": 50}, "added_cations_1e14_per_cm2": {"In": 3.63, "Sr": 3.63}, "method": "Learned potentials made this structure. NEP89 quenched the two films, and PET-MAD relaxed them, and then, with every mass set to 25 u, melted the middle of the stack at 5000 K, held it at 3200 K for 4.5 ps, cooled it to 1400 K in 9 ps and then to 100 K, and relaxed it. r²SCAN at 500 eV (PAW, Γ point, dipole correction) then relaxed it for up to 12 steps, towards 0.12 eV/Å. Atoms tagged 0 stayed where the potentials put them, and those tagged 2 moved as one body. The undoped stacks' and crystalline oxides' values were calculated beforehand in the DFT code, with the same PAW files. A threshold shift is the vacuum step of a blank, which is the same stack with a layer of HfO₂, less this stack's.", "check_against_measurements": "This method missed its check: for six elements, differences between mean shifts were 0.32 V off, where 0.25 was allowed and predicting no change gives 0.44. That supports a large change's direction, and not its size. The other quantities are unchecked. No measured shift was compared for In. Measured with Sr alone, in other stacks: the most negative of five caps of unknown dose (Kirsch et al., Applied Physics Letters, 2008), whose shifts were 0.25 to 0.6 V in size (Sivasubramani et al., VLSI Symposium 2007).", "limits": "There is no silicon channel, gate metal or fixed charge, and the layer was put at the interface by hand. The potentials have no explicit long-range electrostatics. PET-MAD's energies favour large dipoles more than r²SCAN's do, so it probably exaggerates differences between layers. The slab's free faces can set its gap. The melt's height is fixed by an assumed volume for each oxide, which the added thickness mostly repeats.", "note": "This is one small glass. Its step scatters from glass to glass by 0.6 to 1.2 V, depending on the layer, so only the mean of many is a prediction. A state's shares are as the DFT code divides it among the atoms, and another division would give other shares.", "zero_of_the_shifts": "The blank only adds HfO₂ to HfO₂, which should shift nothing, yet its vacuum step lies 0.26 ± 0.05 V from that of the stack with no layer, for an unknown cause. So the zero of these shifts is unsure by about that much, and those from the blank were mostly more negative than the measured ones.", "threshold_shift_of_all_cells_V": {"mean": -0.814, "standard_error": 0.07, "cells": 127, "mean_from_the_stack_with_no_layer": -0.549}, "r2SCAN": {"vacuum_step_hafnia_less_silica_eV": -0.045, "slab_gap_eV": 3.555, "highest_filled_state_shares": {"O": 0.96, "Si": 0.0, "Hf": 0.04, "In": 0.0, "Sr": 0.0}, "lowest_empty_state_shares": {"O": 0.6, "Si": 0.06, "Hf": 0.03, "In": 0.26, "Sr": 0.05}, "threshold_shift_V": -1.548, "largest_force_left_eV_per_angstrom": 0.302, "dopants": {"In": {"effective_coordination_number": 4.75, "oxygen_bond_angstrom": 2.112, "share_of_its_oxygens_on_Si": 0.33, "share_of_its_oxygens_on_Hf": 0.6}, "Sr": {"effective_coordination_number": 5.07, "oxygen_bond_angstrom": 2.506, "share_of_its_oxygens_on_Si": 0.68, "share_of_its_oxygens_on_Hf": 0.37}}, "Si_O_Si_bridges": 42, "oxygens_on_one_Si": 11, "O_O_bonds": 0}, "structure_from_the_learned_potentials": {"cell_angstrom": [10.5, 10.5, 29.0], "elements": "O O O Si O O Si O O Si Si Si O O Si Si O Si O Si O Si Si Si O O Si O Si O O O Si Si O O Si O O Si O O Si O O O O O O O O O O Si O Si Si O O Si O O O O O O O O Si O O O O O O O Hf Hf Hf Hf Hf Hf O Hf O Hf O O O O Hf O Hf O O O Hf O O Hf O O O O O O Hf Hf O O O O Hf Hf O O O O O O O O O O Hf O O O O O Hf Hf Hf Hf O Hf O Hf O O O O O Hf O In Sr O O O In In Sr O O O Sr O O O In Sr", "tags": "100100001000001110111101111100100010100001000010111100110001100001110101211222212111111212221122221122111111212121212111212221212211222212121221111111111111111111", "positions_angstrom": [[9.743, 9.007, 16.082], [1.394, 6.51, 7.562], [8.62, 4.161, 5.305], [9.301, 6.223, 10.623], [8.257, 10.079, 8.845], [5.277, 7.773, 5.777], [3.845, 8.242, 6.345], [9.301, 0.424, 6.743], [5.356, 8.675, 9.869], [4.896, 7.31, 9.056], [1.675, 0.043, 8.931], [8.517, 4.153, 8.433], [9.757, 8.275, 7.476], [2.667, 0.768, 7.894], [8.684, 10.391, 10.364], [7.175, 1.802, 11.069], [6.71, 2.427, 12.404], [6.628, 7.547, 6.631], [4.321, 6.34, 10.22], [3.487, 1.092, 11.148], [4.067, 2.163, 10.085], [7.465, 7.503, 12.846], [4.367, 3.67, 6.348], [5.752, 9.432, 11.185], [8.765, 1.516, 10.825], [10.11, 5.52, 11.835], [3.068, 5.823, 14.229], [6.553, 7.224, 19.743], [2.022, 5.938, 6.18], [6.277, 7.185, 8.198], [9.83, 9.673, 11.1], [3.202, 4.806, 6.213], [3.911, 0.792, 6.883], [8.727, 9.536, 7.394], [6.534, 2.458, 9.71], [3.847, 7.892, 7.949], [8.315, 9.206, 15.278], [3.892, 2.138, 5.925], [4.679, 3.568, 7.937], [0.535, 7.675, 8.283], [0.061, 2.708, 6.474], [6.919, 6.206, 13.6], [7.195, 4.681, 5.976], [7.486, 8.92, 6.563], [1.434, 8.998, 8.527], [0.747, 5.16, 5.463], [6.991, 8.71, 16.067], [3.81, 9.864, 6.102], [10.324, 7.009, 9.622], [4.625, 0.006, 11.595], [6.168, 8.493, 12.416], [0.974, 3.504, 12.839], [7.202, 4.192, 7.513], [10.064, 4.243, 6.125], [7.022, 0.017, 10.96], [3.237, 6.775, 11.49], [5.148, 2.332, 8.866], [7.341, 6.294, 5.914], [0.371, 0.977, 8.73], [1.032, 5.064, 12.444], [2.207, 0.337, 10.436], [2.702, 7.331, 5.59], [9.688, 4.899, 7.576], [8.979, 2.593, 8.55], [5.714, 4.137, 5.498], [8.178, 7.149, 11.387], [2.171, 5.526, 11.342], [8.476, 5.009, 9.823], [9.943, 1.676, 7.598], [3.981, 6.436, 12.966], [5.21, 1.019, 7.879], [2.971, 1.625, 12.537], [10.014, 0.679, 23.695], [1.164, 7.535, 17.796], [1.65, 2.476, 18.841], [1.265, 3.072, 21.679], [3.017, 4.489, 22.16], [1.264, 1.827, 23.267], [8.27, 7.071, 23.27], [10.201, 3.484, 18.264], [6.516, 4.49, 22.16], [8.162, 0.823, 19.547], [8.312, 4.508, 18.175], [8.313, 6.041, 19.571], [5.16, 0.839, 15.018], [3.092, 7.836, 17.204], [5.066, 7.385, 17.683], [8.276, 8.321, 21.687], [9.811, 1.966, 19.537], [1.266, 5.6, 21.88], [10.017, 9.736, 22.173], [1.268, 8.321, 21.687], [1.092, 0.758, 19.655], [10.036, 7.23, 19.736], [10.02, 8.368, 23.649], [3.016, 8.37, 23.643], [8.266, 1.824, 23.265], [3.014, 3.122, 23.635], [6.513, 9.918, 20.06], [6.467, 3.39, 18.351], [10.015, 3.12, 23.64], [4.765, 0.351, 21.876], [6.428, 3.572, 16.229], [8.285, 9.867, 18.18], [2.982, 0.048, 20.043], [6.523, 1.977, 19.957], [4.826, 6.162, 19.556], [3.02, 3.702, 18.083], [4.768, 5.604, 21.872], [7.593, 1.776, 17.764], [6.513, 3.121, 23.631], [4.506, 2.233, 18.381], [3.014, 9.738, 22.169], [6.607, 8.683, 18.232], [3.021, 5.927, 23.688], [8.273, 7.277, 17.916], [8.268, 0.348, 21.881], [10.114, 4.787, 20.028], [6.505, 4.741, 20.012], [3.042, 9.496, 16.212], [3.015, 0.681, 23.691], [1.296, 4.877, 17.938], [1.264, 0.349, 21.882], [4.763, 3.077, 21.676], [6.515, 9.738, 22.168], [2.854, 2.605, 16.339], [6.517, 5.927, 23.687], [5.09, 10.149, 18.038], [8.272, 3.072, 21.679], [8.268, 5.6, 21.876], [9.964, 8.65, 18.236], [4.906, 0.735, 19.727], [4.764, 1.827, 23.261], [4.769, 7.074, 23.266], [10.016, 5.926, 23.692], [10.017, 4.487, 22.164], [10.003, 9.938, 20.067], [1.268, 7.072, 23.271], [4.816, 4.822, 18.019], [6.518, 8.369, 23.64], [3.033, 4.787, 19.996], [4.767, 8.326, 21.684], [6.513, 0.681, 23.689], [1.291, 6.202, 19.522], [10.183, 2.552, 16.563], [2.285, 2.667, 14.326], [6.594, 6.055, 16.087], [8.382, 8.427, 13.823], [3.608, 4.302, 14.239], [2.85, 8.281, 11.606], [3.954, 0.82, 16.658], [6.948, 1.657, 15.693], [5.548, 4.43, 12.721], [8.432, 0.358, 15.011], [1.491, 5.892, 13.801], [0.761, 10.353, 17.901], [0.37, 1.098, 12.215], [3.103, 7.236, 19.296], [1.301, 0.789, 14.444], [3.34, 6.66, 15.573], [0.016, 0.597, 16.048], [3.52, 9.625, 13.782]]}, "structure_after_r2SCAN": {"cell_angstrom": [10.5, 10.5, 29.0], "elements": "O O O Si O O Si O O Si Si Si O O Si Si O Si O Si O Si Si Si O O Si O Si O O O Si Si O O Si O O Si O O Si O O O O O O O O O O Si O Si Si O O Si O O O O O O O O Si O O O O O O O Hf Hf Hf Hf Hf Hf O Hf O Hf O O O O Hf O Hf O O O Hf O O Hf O O O O O O Hf Hf O O O O Hf Hf O O O O O O O O O O Hf O O O O O Hf Hf Hf Hf O Hf O Hf O O O O O Hf O In Sr O O O In In Sr O O O Sr O O O In Sr", "tags": "100100001000001110111101111100100010100001000010111100110001100001110101211222212111111212221122221122111111212121212111212221212211222212121221111111111111111111", "positions_angstrom": [[10.035, 8.646, 15.518], [1.394, 6.51, 7.562], [8.62, 4.161, 5.305], [9.199, 6.262, 10.518], [8.257, 10.079, 8.845], [5.277, 7.773, 5.777], [3.845, 8.242, 6.345], [9.301, 0.424, 6.743], [5.256, 8.652, 9.925], [4.896, 7.31, 9.056], [1.675, 0.043, 8.931], [8.517, 4.153, 8.433], [9.757, 8.275, 7.476], [2.667, 0.768, 7.894], [8.567, 10.288, 10.398], [7.134, 1.767, 11.079], [6.889, 2.338, 12.493], [6.628, 7.547, 6.631], [4.335, 6.132, 10.006], [3.458, 1.165, 11.194], [4.054, 2.078, 10.016], [7.316, 7.272, 12.562], [4.367, 3.67, 6.348], [5.599, 9.399, 11.276], [8.676, 1.427, 10.732], [9.952, 5.692, 11.824], [2.943, 5.805, 14.112], [6.896, 6.838, 19.148], [2.022, 5.938, 6.18], [6.277, 7.185, 8.198], [9.752, 9.624, 11.122], [3.202, 4.806, 6.213], [3.911, 0.792, 6.883], [8.727, 9.536, 7.394], [6.501, 2.472, 9.754], [3.847, 7.892, 7.949], [8.582, 8.915, 14.781], [3.892, 2.138, 5.925], [4.679, 3.568, 7.937], [0.535, 7.675, 8.283], [0.061, 2.708, 6.474], [6.827, 5.915, 13.223], [7.195, 4.681, 5.976], [7.486, 8.92, 6.563], [1.434, 8.998, 8.527], [0.747, 5.16, 5.463], [7.262, 8.488, 15.602], [3.81, 9.864, 6.102], [10.294, 7.0, 9.575], [4.426, -0.069, 11.701], [6.078, 8.382, 12.408], [0.685, 3.574, 12.768], [7.202, 4.192, 7.513], [10.064, 4.243, 6.125], [6.884, -0.02, 10.972], [3.238, 6.33, 11.269], [5.148, 2.332, 8.866], [7.341, 6.294, 5.914], [0.371, 0.977, 8.73], [0.874, 5.097, 12.285], [2.178, 0.348, 10.468], [2.702, 7.331, 5.59], [9.688, 4.899, 7.576], [8.979, 2.593, 8.55], [5.714, 4.137, 5.498], [7.949, 7.169, 11.036], [1.979, 5.277, 11.071], [8.474, 4.957, 9.811], [9.943, 1.676, 7.598], [3.882, 5.77, 12.716], [5.21, 1.019, 7.879], [3.064, 2.091, 12.409], [10.341, 0.278, 23.017], [1.626, 7.42, 17.353], [1.951, 2.245, 18.152], [1.592, 2.672, 21.001], [3.344, 4.089, 21.482], [1.591, 1.426, 22.589], [8.597, 6.671, 22.592], [10.545, 3.237, 17.627], [6.843, 4.09, 21.482], [8.502, 0.519, 18.909], [8.654, 4.259, 17.464], [8.665, 5.706, 18.965], [5.663, 0.709, 14.379], [3.566, 7.937, 16.857], [5.422, 6.973, 17.069], [8.603, 7.92, 21.01], [10.12, 1.694, 18.85], [1.593, 5.199, 21.202], [10.344, 9.335, 21.495], [1.595, 7.921, 21.009], [1.409, 0.557, 19.049], [10.386, 6.873, 19.129], [10.347, 7.967, 22.972], [3.343, 7.969, 22.965], [8.593, 1.424, 22.587], [3.341, 2.722, 22.957], [6.809, 9.601, 19.385], [6.774, 3.058, 17.69], [10.342, 2.72, 22.962], [5.092, -0.049, 21.198], [6.749, 3.385, 15.52], [8.595, 9.561, 17.586], [3.271, -0.251, 19.374], [6.844, 1.622, 19.23], [5.158, 5.768, 18.894], [3.326, 3.437, 17.26], [5.094, 5.203, 21.194], [8.045, 1.552, 17.037], [6.84, 2.72, 22.953], [4.86, 1.875, 17.689], [3.341, 9.337, 21.491], [6.92, 8.316, 17.67], [3.348, 5.526, 23.01], [8.642, 6.994, 17.348], [8.595, -0.053, 21.203], [10.437, 4.423, 19.362], [6.859, 4.347, 19.338], [3.086, 9.505, 15.763], [3.342, 0.281, 23.013], [1.598, 4.651, 17.285], [1.59, -0.051, 21.204], [5.09, 2.677, 20.999], [6.842, 9.338, 21.491], [3.178, 2.098, 15.75], [6.844, 5.527, 23.01], [5.147, 9.555, 17.483], [8.598, 2.672, 21.001], [8.595, 5.2, 21.198], [10.305, 8.35, 17.68], [5.187, 0.386, 19.068], [5.091, 1.427, 22.583], [5.096, 6.673, 22.589], [10.343, 5.525, 23.015], [10.344, 4.086, 21.487], [10.338, 9.642, 19.437], [1.594, 6.672, 22.593], [5.144, 4.427, 17.357], [6.845, 7.969, 22.962], [3.364, 4.448, 19.296], [5.094, 7.925, 21.006], [6.84, 0.28, 23.011], [1.697, 5.934, 18.912], [10.734, 2.426, 15.746], [1.858, 2.62, 14.266], [7.48, 5.76, 15.528], [8.492, 7.989, 13.439], [3.154, 4.371, 14.803], [2.839, 7.836, 11.416], [4.458, 0.5, 15.938], [7.423, 1.52, 14.929], [5.295, 3.753, 13.496], [8.79, 0.037, 14.425], [1.416, 5.999, 13.554], [0.962, 10.148, 17.324], [0.283, 1.318, 11.83], [3.514, 6.962, 18.82], [1.286, 0.551, 13.808], [3.372, 7.036, 15.028], [0.23, 0.281, 15.519], [2.653, 9.08, 13.431]]}, "run_times": ["melt and quench of 2 cells with the learned potential PET-MAD, 64 runs (162 atoms): 3,182 to 5,678 s each on 4 vCPUs (AMD EPYC, Intel Xeon).", "r²SCAN relaxation, 128 runs (162 atoms): 132 to 921 s each on 16 vCPUs (AMD EPYC, Intel Xeon).", "HSE06 single point, 4 runs (162 atoms): 503 to 770 s each on 16 vCPUs (AMD EPYC)."]}